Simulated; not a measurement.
{"formula": "Ba4PdP2", "space_group": "I-42d", "property": "spin–orbit splittings at the band edges", "method": {"name": "r²SCAN with spin–orbit coupling", "program": "dft", "known_error": "In our tests on 11 semiconductors with no atom heavier than tellurium, r²SCAN's split-off energies were typically 5% under the measured ones (in Carrier and Wei, arXiv:cond-mat/0403409), while its gaps are usually too narrow, and its spin splittings have had only one test against measurement (Sakano et al., arXiv:1205.3005)."}, "notes": ["The bands, and so the gap, were made self-consistent with spin–orbit coupling, with no atom moved.", "Coordinates of k are in the reciprocal axes of the conventional cell."], "caution": "The crystal's structure or ground state is in some doubt; see the notes after the results.", "structure": {"cell": {"a": 9.713, "c": 9.706}, "sites": [["Ba", "16e", 0.0712, 0.1804, 0.3112], ["Pd", "4a", 0, 0, 0], ["P", "8d", 0.3744, 0.25, 0.125]], "relaxed_in": "r²SCAN+rVV10", "starting_structure": "a calculated one from the Alexandria database"}, "values": {"r²SCAN_gap_without_the_coupling_eV": 0.79, "r²SCAN_gap_with_the_coupling_eV": 0.79, "valence_top_at": "near k = (0, 0, 0.5)", "conduction_bottom_at": "near k = (0, 0, 0.5)", "valence_spin_splitting_meV": 0, "conduction_spin_splitting_meV": 0}, "ground_state": {"method": "r²SCAN+rVV10", "program": "dft", "energy_above_hull_meV_per_atom": 0, "magnetic_order": "none"}, "notes_on_the_results": {"notes": ["Without the coupling, neither edge is a threefold level that lies clear of the other bands, so no split-off energy is given.", "Spins at the valence edge: the band's two branches lie within 1 meV of each other. The edge is a valley away from the k-points at which time reversal makes them meet, so it has no linear coefficient.", "Spins at the conduction edge: the band's two branches lie within 1 meV of each other. The edge is a valley away from the k-points at which time reversal makes them meet, so it has no linear coefficient. Of such points the band comes nearest to the edge at the zone-boundary point k = (0.5, 0, 0.5), 154 meV higher, near which its branches part by 2αk, with α of 0.12 eV Å roughly along [1 0 3] and next to nothing across it.", "The remaining notes are on the crystal's structure and ground state.", "At its size, the gap in r²SCAN+rVV10 is typically 20 to 40% too narrow, by our tests, and can be under half the real one."]}, "run_times": {"this_property": ["r²SCAN single point, 2 runs (14 atoms): 14 s (3×3×3 k-mesh) and 28 s (5×5×5 k-mesh) on 4 vCPUs (AMD EPYC).", "r²SCAN single point with band energies, 2 runs (14 atoms, 3×3×3 k-mesh): 13 s (bands at 42 k-points) and 17 s (bands at 50 k-points) on 16 vCPUs (AMD EPYC).", "r²SCAN single point with band energies, 2 runs (14 atoms, 3×3×3 k-mesh): 25 s (bands at 7 k-points) and 27 s (bands at 22 k-points) on 4 vCPUs (AMD EPYC).", "r²SCAN+SOC single point with band energies (14 atoms, 3×3×3 k-mesh, with a search for the band edges over many further k-points): 1.9 min on 16 vCPUs (AMD EPYC).", "Together these used 44 vCPU-minutes."]}}